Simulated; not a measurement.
{"formula": "BaV10O17", "space_group": "C2/c", "property": "band gap and magnetic moments under pressure", "method": {"name": "r²SCAN+U (U = 1 eV on V), from cells of slightly less and more volume with the shape and atoms relaxed, at 0 K", "program": "dft", "known_error": "In our tests of r²SCAN on nine mostly stiff crystals without moments, the gap's dE/d ln V was on average 1.0 eV from the measured one and its dE/dP 7 meV per GPa, though a soft crystal's error per GPa can be many times that, and those tests say nothing of a magnet's slopes."}, "notes": ["The remaining notes are on the crystal's structure and ground state.", "In our tests on oxides, the gap in r²SCAN with a U missed measured ones by 0.5 eV on average, and was about as often too wide as too narrow.", "r²SCAN+U can choose the wrong magnetic order, or give one to a crystal that really has none."], "caution": "The crystal's structure or ground state is in some doubt; see the notes after the results.", "structure": {"cell": {"a": 18.831, "b": 5.963, "c": 14.054, "beta": 129.77}, "sites": [["Ba", "4e", 0, 0.1212, 0.25], ["V", "8f", 0.0889, 0.3694, 0.1026], ["V", "8f", 0.0919, 0.3692, 0.9148], ["V", "8f", 0.093, 0.1234, 0.5926], ["V", "8f", 0.2283, 0.3784, 0.8805], ["V", "8f", 0.233, 0.1256, 0.3922], ["O", "4e", 0, 0.6287, 0.25], ["O", "8f", 0.0347, 0.1346, 0.9619], ["O", "8f", 0.0404, 0.3886, 0.4633], ["O", "8f", 0.1289, 0.1176, 0.2121], ["O", "8f", 0.1427, 0.3709, 0.7192], ["O", "8f", 0.1741, 0.137, 0.9194], ["O", "8f", 0.1739, 0.3904, 0.4184], ["O", "8f", 0.1943, 0.3674, 0.1025], ["O", "8f", 0.2019, 0.1283, 0.6076]], "relaxed_in": "r²SCAN+U (U = 1 eV on V)", "starting_structure": "a calculated one from the Materials Project"}, "values": {"gap_slope_with_pressure_meV_per_GPa": -13.1, "gap_slope_with_log_volume_eV": 2.3, "least_direct_gap_slope_with_log_volume_eV": 2.27, "log_moment_slope_with_log_volume": 0.24, "hydrostatic_bulk_modulus_GPa": 175}, "ground_state": {"method": "r²SCAN+U", "program": "dft", "energy_above_hull_meV_per_atom": 0, "band_gap_eV": 0.84, "magnetic_order": "ferrimagnetic", "kind_of_order_is_decided_in_this_method": false}, "notes_on_the_results": {"notes": ["With 2% less and more volume (steps of 0.02 in ln V), and the shape and atoms relaxed, in the same magnetic order, the pressure changes by +3.65 and −3.35 GPa, which is a bulk modulus of 175 GPa. Each 1% of volume changes a by 0.36%, b by 0.28% and c by 0.42%, and the angles too.", "The r²SCAN+U gap changes by −46 meV when squeezed and by +46 meV when stretched, so dE/d ln V is 2.30 eV and dE/dP is −13.1 meV per GPa.", "The least direct gap changes by −45 meV when squeezed and by +46 meV when stretched, so its dE/d ln V is 2.27 eV and its dE/dP is −13.0 meV per GPa.", "The integral of the spin density's size, which is 0.68 μB per atom, changes by −0.49% when squeezed and by +0.46% when stretched, so d ln m/d ln V is 0.24. The net moment doesn't change.", "The remaining notes are on the crystal's structure and ground state.", "The magnetic order is undecided, since the lowest states are too close to rank with confidence."]}, "run_times": {"this_property": ["r²SCAN+U relaxation in a fixed cell, 7 runs (56 atoms, 81 k-points, spin-polarised): from 65 s (2 steps) to 9.3 min (6 steps) on 16 vCPUs, summing to 32 min.", "r²SCAN+U single point with band energies, 3 runs (56 atoms, 81 k-points, spin-polarised): from 2.0 min (bands at 30 k-points) to 5.5 min (bands at 40 k-points) on 16 vCPUs (Intel Xeon), summing to 10 min.", "Together these used 11 vCPU-hours."]}}